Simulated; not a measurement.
{"formula": "La8Bi4AsTe3", "space_group": "R-3m", "property": "orbital make-up of the electronic states", "method": {"name": "r²SCAN+rVV10, with Löwdin's projections of the states", "program": "our DFT code", "known_error": "In our tests on 61 crystals, our DFT code and VASP agreed within 0.05 eV on a centre and 1 point on a share nine times in ten, but another choice of orbitals often changes a share by 10 to 60% of itself, and typically moves a centre by 0.1 eV, or by 0.3 for an early metal's d and 0.7 for a metal's p."}, "notes": ["Our DFT code projects the states on free atoms' orbitals, made orthogonal by Löwdin's method, and our own script averages over energy, so counts and shares are approximate.", "A shell's centre is the mean energy of the middle 80% of its filled states, over all its element's atoms, and its marks are the means around their 10% and 90% points. Its count includes its share of the bonds, so a formally empty shell has one too.", "Energies are from the Fermi level, and states are counted down to −12 eV, or −17 for La 5d, Bi 6s, Bi 6p, As 4s, As 4p, Te 5s and Te 5p. A shell may have gaps between its marks, so its centre is a mean and needn't be a level. Weight in a distant band can pull a mark far out, and the centre too.", "Densities of states are of both spins, and are converged to about 5%, except beside narrow peaks and in dips. Those at the Fermi level are averaged over about 0.1 eV, so beside a steep edge they take in its tail.", "The rest of the states lies in shells that aren't named, such as most elements' outer s, or in no orbital, as between the atoms. Most metals' empty p shells aren't projected on, so their neighbours' counts and shares take in part of that weight.", "The d shell of La is wide enough to take in part of the neighbours' states, so its weight in the filled states and at the Fermi level can be too high.", "The f shell of La is empty in the free atom, so its count is mixed in from other states, and its weight in the filled states and at the Fermi level depends much on the projection.", "These states are calculated without spin–orbit coupling, which would split Bi 6p and Te 5p."], "values": {"filled_shells": {"La 5d": {"electrons_per_atom": 2.0, "centre_eV": null, "lower_mark_eV": null, "upper_mark_eV": -0.6}, "La 4f": {"electrons_per_atom": 0.2, "centre_eV": -1.9, "lower_mark_eV": -4.2, "upper_mark_eV": -0.2}, "Bi 6s": {"electrons_per_atom": 1.6, "centre_eV": -10.79, "lower_mark_eV": -10.9, "upper_mark_eV": -10.5}, "Bi 6p": {"electrons_per_atom": 3.7, "centre_eV": -2.23, "lower_mark_eV": -3.2, "upper_mark_eV": -1.5}, "As 4s": {"electrons_per_atom": 1.5, "centre_eV": -10.51, "lower_mark_eV": -10.7, "upper_mark_eV": -10.3}, "As 4p": {"electrons_per_atom": 3.9, "centre_eV": -2.6, "lower_mark_eV": -3.2, "upper_mark_eV": -1.7}, "Te 5s": {"electrons_per_atom": 1.6, "centre_eV": -12.11, "lower_mark_eV": -12.2, "upper_mark_eV": -11.9}, "Te 5p": {"electrons_per_atom": 4.4, "centre_eV": -3.9, "lower_mark_eV": -4.5, "upper_mark_eV": -2.8}}, "states_at_the_fermi_level_per_eV_per_atom": 0.43, "mean_states_per_eV_per_atom_in_ranges_from_the_fermi_level": {"−1.5 to 0 eV": 0.2, "−0.3 to 0 eV": 0.34, "0 to 0.3 eV": 0.44, "0 to 1.5 eV": 1.43}, "shares_at_the_fermi_level_percent": {"La 5d": 73, "La 4f": 13, "Bi 6p": 6, "Te 5p": 3, "As 4p": 1, "the rest": 5}, "states_at_the_fermi_level_per_eV_per_atom_of_its_element": {"La 5d": 0.62, "La 4f": 0.11, "Bi 6s": 0.002, "Bi 6p": 0.1, "As 4s": 0.002, "As 4p": 0.07, "Te 5s": 0.004, "Te 5p": 0.059}}, "structure": {"cell": {"a": 9.22, "c": 22.471}, "sites": [["La", "6c", 0, 0, 0.2508], ["La", "18h", 0.1609, 0.8391, 0.5812], ["Bi", "3a", 0, 0, 0], ["Bi", "9e", 0.5, 0, 0], ["As", "3b", 0, 0, 0.5], ["Te", "9d", 0.5, 0, 0.5]], "relaxed_in": "r²SCAN+rVV10", "starting_structure": "a calculated one from the Alexandria database"}, "ground_state": {"method": "r²SCAN+rVV10", "program": "our DFT code", "energy_above_hull_meV_per_atom": 22, "magnetic_order": "none"}, "notes_on_the_results": {"notes": ["Part of La 5d lies far down, among the s bands, which pull its lower mark down to −7.9 eV, and can pull its centre too, which comes out at −2.72 eV, so neither is given as a value.", "Within 1.5 eV of the Fermi level the density of states, per eV and atom and averaged over about 0.1 eV, is highest (9.10) at the upper end of that range. Within 1.5 eV of the Fermi level it is lowest (0.033) at −0.95 eV."]}, "run_times": {"this_property": ["Our DFT code, r²SCAN+rVV10 single point with density of states (16 atoms, 5×5×5 k-mesh, 9×9×9 k-mesh for the density of states): 46 s on 16 vCPUs (AMD EPYC)."]}}